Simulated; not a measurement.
{"material": "amorphous SiO₂/largely crystalline HfO₂ with an oxide layer of 75% Sr and 25% In", "family": "dipole layers between amorphous silica and largely crystalline hafnia", "design": {"dopant": "Sr", "codopant": "In", "share": 25}, "added_cations_1e14_per_cm2": {"In": 1.81, "Sr": 5.44}, "method": "Learned potentials made this structure. NEP89 quenched the two films, and PET-MAD relaxed them, and then, with every mass set to 25 u, melted the middle of the stack at 5000 K, held it at 3200 K for 4.5 ps, cooled it to 1400 K in 9 ps and then to 100 K, and relaxed it. r²SCAN at 500 eV (PAW, Γ point, dipole correction) then relaxed it for up to 12 steps, towards 0.12 eV/Å. Atoms tagged 0 stayed where the potentials put them, and those tagged 2 moved as one body. The undoped stacks' and crystalline oxides' values were calculated beforehand in the DFT code, with the same PAW files. A threshold shift is the vacuum step of a blank, which is the same stack with a layer of HfO₂, less this stack's.", "check_against_measurements": "This method missed its check: for six elements, differences between mean shifts were 0.32 V off, where 0.25 was allowed and predicting no change gives 0.44. That supports a large change's direction, and not its size. The other quantities are unchecked. No measured shift was compared for In. Measured with Sr alone, in other stacks: the most negative of five caps of unknown dose (Kirsch et al., Applied Physics Letters, 2008), whose shifts were 0.25 to 0.6 V in size (Sivasubramani et al., VLSI Symposium 2007).", "limits": "There is no silicon channel, gate metal or fixed charge, and the layer was put at the interface by hand. The potentials have no explicit long-range electrostatics. PET-MAD's energies favour large dipoles more than r²SCAN's do, so it probably exaggerates differences between layers. The slab's free faces can set its gap. The melt's height is fixed by an assumed volume for each oxide, which the added thickness mostly repeats.", "note": "This is one small glass. Its step scatters from glass to glass by 0.6 to 1.2 V, depending on the layer, so only the mean of many is a prediction. A state's shares are as the DFT code divides it among the atoms, and another division would give other shares.", "zero_of_the_shifts": "The blank only adds HfO₂ to HfO₂, which should shift nothing, yet its vacuum step lies 0.26 ± 0.05 V from that of the stack with no layer, for an unknown cause. So the zero of these shifts is unsure by about that much, and those from the blank were mostly more negative than the measured ones.", "threshold_shift_of_all_cells_V": {"mean": -1.067, "standard_error": 0.08, "cells": 127, "mean_from_the_stack_with_no_layer": -0.805}, "r2SCAN": {"vacuum_step_hafnia_less_silica_eV": -1.123, "slab_gap_eV": 3.17, "highest_filled_state_shares": {"O": 0.93, "Si": 0.03, "Hf": 0.0, "Sr": 0.02, "In": 0.02}, "lowest_empty_state_shares": {"O": 0.55, "Si": 0.01, "Hf": 0.07, "Sr": 0.09, "In": 0.29}, "threshold_shift_V": -0.167, "largest_force_left_eV_per_angstrom": 0.55, "dopants": {"In": {"effective_coordination_number": 4.13, "oxygen_bond_angstrom": 2.081, "share_of_its_oxygens_on_Si": 0.25, "share_of_its_oxygens_on_Hf": 0.75}, "Sr": {"effective_coordination_number": 5.18, "oxygen_bond_angstrom": 2.532, "share_of_its_oxygens_on_Si": 0.39, "share_of_its_oxygens_on_Hf": 0.61}}, "Si_O_Si_bridges": 45, "oxygens_on_one_Si": 6, "O_O_bonds": 0}, "structure_from_the_learned_potentials": {"cell_angstrom": [10.5, 10.5, 29.0], "elements": "O Si O Si O O O Si Si Si Si O O O O O O O Si O O O O O O O O Si Si O O O Si Si Si Si O O O O O Si O Si Si O O Si O O O Si Si Si O O Si O O O O O O O O O O Si Si O O Si O O O Hf Hf O O O O Hf Hf O O Hf O O O Hf Hf O Hf O O O O O O Hf Hf Hf O Hf Hf O O O O O O O O O Hf Hf Hf O O O O Hf Hf O O O Hf O O Hf O Hf Hf O Hf O O O O Hf O O O O Sr Sr In O O Sr O Sr Sr Sr O O O O O In O", "tags": "00011100100010000111001100100010110000110000111000011111110011111011111012211122112222122111112111222211121111111112222122222211112121212212222211111111111111111", "positions_angstrom": [[5.39, 8.342, 5.735], [2.246, 3.444, 5.819], [2.34, 6.485, 7.803], [2.613, 9.433, 11.116], [9.035, 5.495, 10.388], [6.204, 10.046, 12.43], [1.194, 2.421, 5.101], [0.856, 8.887, 6.317], [7.78, 4.525, 9.993], [4.861, 2.137, 6.433], [2.404, 6.354, 6.174], [0.125, 1.775, 7.426], [9.832, 9.071, 10.095], [1.341, 10.381, 5.88], [5.27, 7.155, 8.05], [6.27, 3.005, 6.445], [5.158, 4.375, 8.294], [3.938, 5.426, 11.292], [2.396, 1.796, 10.586], [5.973, 7.628, 13.042], [3.773, 2.955, 5.526], [7.704, 4.504, 8.329], [10.444, 7.421, 12.188], [8.231, 3.174, 10.823], [3.962, 6.274, 5.805], [1.108, 8.76, 7.915], [2.433, 8.246, 10.007], [6.443, 4.4, 7.298], [5.823, 9.786, 6.349], [7.312, 9.922, 5.76], [7.762, 0.099, 10.365], [1.628, 7.661, 5.579], [5.235, 4.546, 11.47], [8.58, 2.911, 12.41], [0.986, 2.712, 8.406], [5.941, 8.342, 8.906], [6.418, 5.698, 6.306], [5.719, 9.681, 7.977], [3.183, 0.367, 10.599], [1.169, 9.704, 11.835], [4.353, 1.982, 7.985], [0.433, 1.247, 5.923], [5.031, 0.62, 5.875], [8.786, 10.09, 6.312], [10.24, 8.896, 11.68], [5.396, 8.47, 10.412], [3.687, 8.866, 12.244], [1.553, 7.498, 8.816], [9.752, 8.802, 6.049], [9.444, 0.815, 5.461], [1.853, 4.984, 5.484], [1.099, 3.44, 12.623], [0.079, 5.1, 10.118], [5.332, 8.673, 12.032], [8.892, 9.536, 12.49], [2.101, 2.273, 12.084], [7.682, 0.064, 11.98], [3.03, 3.084, 9.807], [0.121, 3.906, 9.054], [8.699, 10.322, 7.928], [7.567, 8.24, 9.073], [6.604, 5.312, 10.794], [5.525, 4.122, 12.972], [0.61, 6.504, 9.594], [1.122, 1.613, 9.62], [2.088, 3.343, 7.418], [0.844, 4.631, 11.466], [8.496, 9.564, 9.329], [4.502, 3.147, 9.134], [10.17, 2.646, 12.725], [7.898, 1.461, 12.765], [5.295, 6.881, 6.449], [8.194, 4.059, 13.451], [7.716, 0.564, 23.895], [7.388, 9.314, 22.081], [4.837, 5.984, 19.73], [0.29, 8.438, 16.343], [0.429, 6.079, 17.945], [10.157, 0.569, 23.844], [4.86, 9.321, 21.885], [2.187, 7.718, 16.613], [1.908, 0.468, 17.571], [1.026, 4.064, 22.37], [2.466, 4.063, 23.896], [4.907, 7.569, 23.843], [8.862, 5.814, 23.47], [8.754, 3.946, 19.762], [7.716, 4.064, 23.899], [2.139, 2.314, 22.082], [10.224, 2.398, 19.664], [9.248, 5.649, 16.203], [6.856, 0.627, 16.258], [7.175, 4.132, 18.443], [6.055, 0.472, 20.157], [2.466, 0.563, 23.896], [8.893, 7.435, 20.026], [6.041, 9.162, 18.06], [0.465, 0.544, 20.239], [7.388, 2.316, 22.083], [3.611, 5.814, 23.471], [3.612, 9.313, 23.47], [6.276, 4.066, 22.371], [0.895, 7.403, 20.235], [9.949, 5.679, 19.718], [7.537, 7.669, 18.575], [2.138, 9.314, 22.082], [3.634, 7.729, 19.654], [6.131, 7.642, 20.247], [8.753, 1.781, 18.35], [0.785, 4.084, 20.231], [1.108, 2.159, 18.151], [5.853, 4.228, 20.154], [8.772, 8.147, 16.938], [5.991, 2.379, 18.207], [7.127, 0.593, 18.354], [1.025, 0.564, 22.371], [8.862, 2.315, 23.472], [10.157, 4.07, 23.84], [10.111, 2.322, 21.886], [4.756, 3.834, 15.722], [7.717, 7.564, 23.896], [1.026, 7.565, 22.368], [8.862, 9.314, 23.471], [2.466, 7.563, 23.894], [10.11, 9.324, 21.884], [10.11, 5.823, 21.885], [4.802, 9.372, 19.717], [7.565, 6.288, 15.085], [8.407, 9.69, 19.08], [2.113, 7.064, 18.475], [2.138, 5.813, 22.082], [10.145, 9.151, 19.849], [6.276, 7.564, 22.37], [0.918, 9.1, 18.291], [6.275, 0.564, 22.37], [8.501, 5.794, 18.151], [7.389, 5.814, 22.084], [10.157, 7.57, 23.841], [3.375, 0.081, 19.005], [3.611, 2.314, 23.472], [4.861, 2.32, 21.888], [4.906, 4.068, 23.843], [4.907, 0.566, 23.842], [4.86, 5.823, 21.886], [8.228, 6.466, 12.657], [4.019, 2.452, 19.669], [5.24, 1.958, 16.23], [3.247, 5.345, 18.663], [5.382, 3.135, 10.498], [6.872, 8.657, 15.25], [10.341, 6.967, 15.101], [9.251, 2.041, 15.819], [2.277, 6.374, 12.683], [2.238, 3.978, 16.227], [6.117, 6.011, 18.208], [10.327, 4.074, 16.021], [0.585, 10.398, 16.04], [1.726, 4.216, 13.842], [7.633, 3.908, 16.47], [6.428, 4.573, 14.74], [3.272, 1.408, 16.52]]}, "structure_after_r2SCAN": {"cell_angstrom": [10.5, 10.5, 29.0], "elements": "O Si O Si O O O Si Si Si Si O O O O O O O Si O O O O O O O O Si Si O O O Si Si Si Si O O O O O Si O Si Si O O Si O O O Si Si Si O O Si O O O O O O O O O O Si Si O O Si O O O Hf Hf O O O O Hf Hf O O Hf O O O Hf Hf O Hf O O O O O O Hf Hf Hf O Hf Hf O O O O O O O O O Hf Hf Hf O O O O Hf Hf O O O Hf O O Hf O Hf Hf O Hf O O O O Hf O O O O Sr Sr In O O Sr O Sr Sr Sr O O O O O In O", "tags": "00011100100010000111001100100010110000110000111000011111110011111011111012211122112222122111112111222211121111111112222122222211112121212212222211111111111111111", "positions_angstrom": [[5.39, 8.342, 5.735], [2.246, 3.444, 5.819], [2.34, 6.485, 7.803], [2.534, 9.416, 11.144], [9.018, 5.398, 10.471], [6.117, 9.997, 12.349], [1.194, 2.421, 5.101], [0.856, 8.887, 6.317], [7.726, 4.52, 9.985], [4.861, 2.137, 6.433], [2.404, 6.354, 6.174], [0.125, 1.775, 7.426], [9.811, 9.064, 10.127], [1.341, 10.381, 5.88], [5.27, 7.155, 8.05], [6.27, 3.005, 6.445], [5.158, 4.375, 8.294], [3.83, 5.585, 10.858], [2.333, 1.748, 10.57], [5.862, 7.484, 12.777], [3.773, 2.955, 5.526], [7.704, 4.504, 8.329], [10.394, 7.425, 12.291], [8.002, 3.121, 10.786], [3.962, 6.274, 5.805], [1.108, 8.76, 7.915], [2.359, 8.227, 10.048], [6.443, 4.4, 7.298], [5.823, 9.786, 6.349], [7.312, 9.922, 5.76], [7.727, 0.093, 10.344], [1.628, 7.661, 5.579], [5.079, 4.741, 11.286], [8.44, 2.855, 12.338], [0.986, 2.712, 8.406], [5.941, 8.342, 8.906], [6.418, 5.698, 6.306], [5.719, 9.681, 7.977], [3.131, 0.332, 10.609], [1.109, 9.713, 11.874], [4.353, 1.982, 7.985], [0.433, 1.247, 5.923], [5.031, 0.62, 5.875], [8.786, 10.09, 6.312], [10.196, 8.88, 11.721], [5.254, 8.528, 10.324], [3.624, 8.848, 12.256], [1.553, 7.498, 8.816], [9.752, 8.802, 6.049], [9.444, 0.815, 5.461], [1.853, 4.984, 5.484], [0.998, 3.436, 12.513], [0.071, 5.122, 10.088], [5.242, 8.657, 11.924], [8.84, 9.542, 12.494], [2.011, 2.242, 12.056], [7.605, -0.001, 11.949], [2.959, 3.03, 9.767], [0.121, 3.906, 9.054], [8.699, 10.322, 7.928], [7.556, 8.232, 9.114], [6.561, 5.358, 10.749], [5.016, 4.607, 12.88], [0.481, 6.543, 9.497], [1.064, 1.577, 9.604], [2.088, 3.343, 7.418], [0.918, 4.68, 11.393], [8.496, 9.562, 9.332], [4.448, 3.162, 9.126], [10.045, 2.712, 12.428], [7.812, 1.393, 12.755], [5.295, 6.881, 6.449], [7.944, 3.924, 13.434], [7.251, -0.647, 23.281], [6.922, 8.103, 21.468], [4.379, 4.802, 19.128], [-0.171, 7.377, 15.751], [0.09, 4.823, 17.298], [9.691, -0.642, 23.23], [4.394, 8.109, 21.271], [1.774, 6.633, 15.926], [1.578, -0.7, 16.965], [0.56, 2.853, 21.756], [2.0, 2.852, 23.283], [4.441, 6.358, 23.23], [8.396, 4.603, 22.856], [8.363, 2.754, 19.16], [7.25, 2.853, 23.285], [1.673, 1.103, 21.468], [9.85, 1.188, 19.07], [8.79, 4.328, 15.551], [6.493, -0.471, 15.753], [6.763, 2.969, 17.919], [5.549, -0.662, 19.578], [2.001, -0.648, 23.282], [8.46, 6.205, 19.408], [5.616, 8.017, 17.511], [0.031, -0.671, 19.633], [6.923, 1.104, 21.469], [3.145, 4.602, 22.857], [3.146, 8.101, 22.856], [5.81, 2.854, 21.758], [0.459, 6.195, 19.59], [9.576, 4.488, 19.086], [7.131, 6.448, 17.95], [1.672, 8.103, 21.468], [3.201, 6.55, 19.0], [5.684, 6.434, 19.628], [8.402, 0.553, 17.765], [0.384, 2.886, 19.625], [0.839, 0.991, 17.625], [5.414, 3.04, 19.564], [8.517, 7.349, 16.686], [5.605, 1.236, 17.657], [6.723, -0.575, 17.86], [0.559, -0.647, 21.757], [8.396, 1.104, 22.858], [9.691, 2.858, 23.227], [9.645, 1.11, 21.272], [4.26, 2.723, 15.149], [7.251, 6.353, 23.282], [0.56, 6.353, 21.754], [8.396, 8.103, 22.857], [2.0, 6.352, 23.28], [9.644, 8.112, 21.271], [9.644, 4.612, 21.271], [4.371, 8.184, 19.156], [6.888, 5.62, 15.242], [7.847, 8.572, 18.827], [1.673, 5.966, 17.815], [1.673, 4.602, 21.468], [9.669, 7.96, 19.209], [5.81, 6.353, 21.756], [0.565, 7.937, 17.687], [5.809, -0.648, 21.756], [8.137, 4.604, 17.523], [6.923, 4.602, 21.47], [9.691, 6.358, 23.227], [2.947, -1.123, 18.448], [3.145, 1.102, 22.858], [4.395, 1.109, 21.274], [4.44, 2.857, 23.229], [4.441, -0.645, 23.228], [4.394, 4.612, 21.273], [8.135, 6.334, 12.731], [3.572, 1.239, 19.071], [4.925, 0.912, 15.655], [2.825, 4.208, 17.991], [5.264, 3.222, 10.532], [5.836, 7.723, 15.166], [9.649, 5.89, 14.603], [8.852, 0.694, 15.279], [2.425, 6.207, 12.689], [1.8, 3.001, 15.923], [5.699, 4.784, 17.64], [9.913, 2.768, 15.422], [0.171, 9.327, 15.465], [1.57, 4.136, 13.797], [7.157, 2.781, 15.885], [5.821, 3.968, 14.614], [3.015, 0.136, 15.943]]}, "run_times": ["melt and quench of 2 cells with the learned potential PET-MAD, 64 runs (161 atoms): 3,834 to 8,552 s each on 4 vCPUs (AMD EPYC).", "r²SCAN relaxation, 128 runs (161 atoms): 103 to 1,333 s each on 16 vCPUs (AMD EPYC, Intel Xeon).", "HSE06 single point, 4 runs (161 atoms): 414 to 574 s each on 16 vCPUs (AMD EPYC)."]}